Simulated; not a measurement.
{"formula": "SrNiGeN", "space_group": "P4/nmm", "property": "orbital make-up of the electronic states", "method": {"name": "r²SCAN, with Löwdin's projections of the states", "program": "our DFT code", "known_error": "In our tests on 61 crystals, our DFT code and VASP agreed within 0.05 eV on a centre and 1 point on a share nine times in ten, but another choice of orbitals often changes a share by 10 to 60% of itself, and typically moves a centre by 0.1 eV, or by 0.3 for an early metal's d and 0.7 for a metal's p."}, "notes": ["Our DFT code projects the states on free atoms' orbitals, made orthogonal by Löwdin's method, and our own script averages over energy, so counts and shares are approximate.", "A shell's centre is the mean energy of the middle 80% of its filled states, over all its element's atoms, and its marks are the means around their 10% and 90% points. Its count includes its share of the bonds, so a formally empty shell has one too.", "What a shell has below the lowest energy that is counted, as in the 2s bands of N, O and F, is left out, so its count can be short.", "Energies are from the Fermi level, and states are counted down to −12 eV, or −17 for Ge 4s. A shell may have gaps between its marks, so its centre is a mean and needn't be a level. Weight in a distant band can pull a mark far out, and the centre too.", "Densities of states are of both spins, and are converged to about 5%, except beside narrow peaks and in dips. Those at the Fermi level are averaged over about 0.1 eV, so beside a steep edge they take in its tail.", "The rest of the states lies in shells that aren't named, such as most elements' outer s, or in no orbital, as between the atoms. Most metals' empty p shells aren't projected on, so their neighbours' counts and shares take in part of that weight.", "The empty d shell of Sr is projected on for the shares, and not for the counts.", "The d shell of Sr is wide enough to take in part of the neighbours' states, so its weight at the Fermi level can be too high."], "values": {"filled_shells": {"Ni 3d": {"electrons_per_atom": 8.9, "centre_eV": -2.14, "lower_mark_eV": -3.7, "upper_mark_eV": -1.2}, "Ge 4s": {"electrons_per_atom": 1.4, "centre_eV": -9.01, "lower_mark_eV": -14.2, "upper_mark_eV": -4.8}, "Ge 4p": {"electrons_per_atom": 2.6, "centre_eV": -3.7, "lower_mark_eV": -6.5, "upper_mark_eV": -1.2}, "N 2p": {"electrons_per_atom": 4.5, "centre_eV": -2.61, "lower_mark_eV": -4.6, "upper_mark_eV": -1.2}}, "states_at_the_fermi_level_per_eV_per_atom": 0.3, "mean_states_per_eV_per_atom_in_ranges_from_the_fermi_level": {"−1.5 to 0 eV": 0.46, "−0.3 to 0 eV": 0.31, "0 to 0.3 eV": 0.26, "0 to 1.5 eV": 0.28}, "shares_at_the_fermi_level_percent": {"Ni 3d": 34, "Ge 4p": 25, "N 2p": 19, "Sr 4d": 12, "Ge 4s": 3, "the rest": 6}, "states_at_the_fermi_level_per_eV_per_atom_of_its_element": {"Sr 4d": 0.15, "Ni 3d": 0.41, "Ge 4s": 0.042, "Ge 4p": 0.3, "N 2p": 0.23}}, "structure": {"origin_choice": 2, "cell": {"a": 3.791, "c": 9.059}, "sites": [["Sr", "2c", 0.25, 0.25, 0.359], ["Ni", "2a", 0.75, 0.25, 0], ["Ge", "2c", 0.25, 0.25, 0.8437], ["N", "2c", 0.25, 0.25, 0.6437]], "relaxed_in": "r²SCAN", "starting_structure": "a calculated one from the Alexandria database"}, "ground_state": {"method": "r²SCAN", "program": "our DFT code", "energy_above_hull_meV_per_atom": 0, "magnetic_order": "none"}, "notes_on_the_results": {"notes": ["Within 1.5 eV of the Fermi level the density of states, per eV and atom and averaged over about 0.1 eV, is highest (1.93) at the lower end of that range. Within 1.5 eV of the Fermi level it is lowest (0.15) at −0.85 eV."]}, "run_times": {"this_property": ["Our DFT code, r²SCAN single point with density of states, 2 runs (8 atoms, 324 k-points, 2,312-point k-mesh for the density of states): 12 to 17 s each on 16 vCPUs.", "Of these, the runs added for the analysis of the shells (methods run: r²SCAN) used 3.2 vCPU-minutes.", "Of these, the runs added for the analysis of the Fermi level (methods run: r²SCAN) used 4.5 vCPU-minutes.", "A calculation may also rest on runs that weren't added for it."]}}